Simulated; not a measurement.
{"formula": "SrTaAsO6", "space_group": "P312", "property": "spin–orbit splittings at the band edges", "method": {"name": "r²SCAN with spin–orbit coupling", "program": "dft", "known_error": "In our tests on 11 semiconductors with no atom heavier than tellurium, r²SCAN's split-off energies were typically 5% under the measured ones (in Carrier and Wei, arXiv:cond-mat/0403409), while its gaps are usually too narrow, and its spin splittings have had only one test against measurement (Sakano et al., arXiv:1205.3005)."}, "notes": ["The bands, and so the gap, were made self-consistent with spin–orbit coupling, with no atom moved.", "Coordinates of k are in the reciprocal axes of the conventional cell.", "The remaining notes are on the crystal's structure and ground state.", "In a wide-gap oxide of Ti, V, Nb, Ta, Mo or W, the gap in r²SCAN is typically 0 to 15% below the measured edge of absorption, by our tests."], "values": {"r²SCAN_gap_without_the_coupling_eV": 3.25, "r²SCAN_gap_with_the_coupling_eV": 3.23, "valence_top_at": "near k = (0.42, 0, 0)", "conduction_bottom_at": "Γ", "valence_spin_splitting_meV": 29, "valence_spin_splitting_coefficient_α_eV_Å": 0.13, "conduction_spin_splitting_meV": 0, "conduction_spin_splitting_coefficient_α_eV_Å": 0.06}, "structure": {"cell": {"a": 5.128, "c": 5.345}, "sites": [["Sr", "1a", 0, 0, 0], ["Ta", "1d", "1/3", "2/3", 0.5], ["As", "1f", "2/3", "1/3", 0.5], ["O", "6l", 0.3939, 0.0208, 0.3023]], "relaxed_in": "r²SCAN", "starting_structure": "a calculated one from the Alexandria database"}, "ground_state": {"method": "r²SCAN", "program": "dft", "energy_above_hull_meV_per_atom": 71, "magnetic_order": "none"}, "notes_on_the_results": {"notes": ["Without the coupling, neither edge is a threefold level that lies clear of the other bands, so no split-off energy is given.", "Spins at the valence edge: the band's two branches lie 29 meV apart. The edge lies 0.118 Å⁻¹ from M, where time reversal makes them meet, and 8.9 meV higher than the band there. Near M they part by 2αk, with a linear coefficient α of 0.13 eV Å along [2 1 0] and next to nothing across it. The spins keep mostly to one axis, along [2 1 0]. Their component along it makes up 95% of their squared length, with each direction of k weighted by its splitting squared. The points that are equivalent to it, or nearly, have other axes, and over them all the share is 49%. Rashba's pattern makes up 0% of the spins' squared length, with the same weights.", "Spins at the conduction edge: the band's two branches lie within 1 meV of each other. Near Γ they part by 2αk, with a linear coefficient α of 0.06 eV Å across [0 0 1] and next to nothing along it. The spins point towards the point or away from it, in a radial pattern. Their component along any one axis makes up at most 50% of their squared length, with each direction of k weighted by its splitting squared. Rashba's pattern makes up 0% of the spins' squared length, with the same weights."]}, "run_times": {"this_property": ["r²SCAN+SOC single point with band energies (9 atoms, 81 k-points, with a search for the band edges over many further k-points): 17 s on 16 vCPUs (AMD EPYC)."]}}